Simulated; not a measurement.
{"formula": "PtSi3As2", "space_group": "P1", "property": "point defect", "of": {"defect": "Se on As's site", "site": ["As", "1a", 0.4394, 0.6853, 0.3144]}, "method": {"name": "HSE06 supercell at one k-point, with the atoms held where r²SCAN left them after a search in PBEsol, and corrected for its size", "program": "VASP 6.6.1, with our DFT code for the band gap and the permittivities, and pydefect 0.10.1 for the correction"}, "notes": ["Only the nearest neighbours are listed, so longer bonds may be left out.", "A shallow level's depth isn't the hybrid's own, since the model takes its mass and permittivity from the study in r²SCAN."], "caution": "Some of these results are doubtful; see the notes after them.", "structure": {"cell": {"a": 4.981, "b": 5.672, "c": 8.334, "alpha": 91.86, "beta": 93.25, "gamma": 108.06}, "sites": [["Pt", "1a", 0, 0, 0], ["Pt", "1a", 0.1417, 0.277, 0.428], ["Si", "1a", 0.1945, 0.7468, 0.8361], ["Si", "1a", 0.3239, 0.0518, 0.2341], ["Si", "1a", 0.4845, 0.312, 0.6563], ["Si", "1a", 0.7251, 0.6182, 0.102], ["Si", "1a", 0.8125, 0.2491, 0.1872], ["Si", "1a", 0.8188, 0.9044, 0.5021], ["As", "1a", 0.3373, 0.4081, 0.9124], ["As", "1a", 0.4394, 0.6853, 0.3144], ["As", "1a", 0.6402, 0.9866, 0.7515], ["As", "1a", 0.9402, 0.5613, 0.5942]], "relaxed_in": "r²SCAN", "starting_structure": "a calculated one from the Alexandria database"}, "values": {"host_band_gap_eV": 0.76, "stable_charges": [1, 0], "further_charges_may_be_stable": true, "transition_levels": [{"charges": "+1/0", "above_valence_band_eV": 0.76, "below_conduction_band_eV": 0.0, "kind": "shallow donor"}]}, "ground_state": {"method": "r²SCAN", "program": "our DFT code", "energy_above_hull_meV_per_atom": 0, "magnetic_order": "none"}, "notes_on_the_results": {"notes": ["Charges from +1 to −1 were calculated, in a supercell of 48 atoms whose images lie 10.0 Å apart. There, at one mean-value k-point, away from Γ, VASP relaxed twelve defect structures with PBEsol, and then, with r²SCAN, the best at each charge that the defect held. A relaxation stops, often at its first step in the second functional, once it is predicted to gain under 4 meV more in the first or 8 meV in the second, and that gain is counted. One that runs out of steps may have up to 50 meV left. The size correction (after Kumagai and Oba) uses a static permittivity of 19 to 22 by axis. Of three sites it is on the one that is lowest at a charge of +1, by 0.03 and 0.07 eV in PBEsol. Its other charges were started only there, and on another site its levels may differ. Of the four sites that As has, only three were calculated.", "VASP then ran HSE06 on two of the defect's structures and on the perfect cell, with the atoms held. Those are the states that were stable in r²SCAN or might become so, and the hybrid hasn't tested any other charge. The valence-band top is the perfect cell's highest level, moved by r²SCAN's step from its k-point to the true top, and the gap of 0.8 eV is HSE06's by our DFT code. These values leave out spin–orbit coupling, which hardly changes the ground state's gap.", "As the Fermi level rises through the gap, the defect's charge goes from +1 to 0. (+1/0) is shallow: no deeper state of its electron was found, and a hydrogen-like model with a calculated band mass of 0.24 free-electron masses binds it by under 0.01 eV. No negative state was found to be stable in the gap.", "Counting from the valence-band top, the study from r²SCAN's energies, in the same gap, has (+1/0) shallow, under 0.01 eV from the conduction-band bottom by a hydrogen-like model.", "At a charge of +1, it has 3 Si at 2.43 to 2.49 Å and 1 Pt at 2.66 Å, where As had 3 Si at 2.38 to 2.43 Å and 1 Pt at 2.58 Å.", "In HSE06 some of the charge is in a band at a charge of 0, so that state is left out.", "This method can miss carriers that trap themselves on low-spin Co in its oxides, so it may miss one on Pt here, and a shallow level may in truth be deep. At a charge of −1 the extra electrons spread widely from each of the search's usual starting structures that settled in PBEsol, whose conduction band lies too low. So four distorted starting structures were relaxed again at a k-point where that band lies 0.28 eV higher. None gave a settled structure with those electrons localised in the gap. A DX centre isn't ruled out.", "These further numbers aren't settled. A state at a charge of 0 isn't counted, since some of the charge is in a band. If it is counted, then by HSE06's own states, at +1 and 0, (+1/0) lies 0.25 eV inside the conduction band. The energy of so spread an electron depends on the cell. At its one k-point, the perfect crystal's lowest empty level lies 0.59 eV above the conduction-band bottom, and the electron gains up to 0.15 eV by exchange with itself.", "The remaining notes are on the crystal's structure and ground state.", "At its size, the gap in r²SCAN is typically 20 to 40% too narrow, by our tests, and can be under half the real one."], "on_the_method": {"known_error": "Twenty donors' levels were 0.13 eV from measured ones on average, but the eight deeper than 0.1 eV were 0.3 off and the worst 1.2."}}, "run_times": {"this_property": ["Our DFT code, r²SCAN single point (12 atoms, 48 k-points): 9 s on 4 vCPUs (AMD EPYC).", "Our DFT code, HSE06 single point with band energies (12 atoms, 80 k-points, bands at 9 k-points): 7.0 min on 16 vCPUs (Intel Xeon).", "Our DFT code, r²SCAN single point with band energies (12 atoms, 90 k-points, bands at 4 k-points): 41 s on 4 vCPUs (Intel Xeon).", "Our DFT code, r²SCAN DFPT Γ-point phonons, permittivity and Born charges with their ground state (12 atoms, 120 k-points, further k-points of its own for the field's response): 4.0 min on 16 vCPUs (AMD EPYC).", "pydefect, finite-size charge corrections, 12 runs: 2 to 3 s each on 4 vCPUs (AMD EPYC), summing to 27 s.", "Its runs, timed or not, include those on the perfect crystal, and the semilocal search for the defect's structures."]}}